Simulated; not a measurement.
{"material": "amorphous SiO₂/largely crystalline HfO₂ with an oxide layer of 75% W and 25% Ce", "family": "dipole layers between amorphous silica and largely crystalline hafnia", "design": {"dopant": "W", "codopant": "Ce", "share": 25}, "added_cations_1e14_per_cm2": {"Ce": 1.81, "W": 5.44}, "method": "Learned potentials made this structure. NEP89 quenched the two films, and PET-MAD relaxed them, and then, with every mass set to 25 u, melted the middle of the stack at 5000 K, held it at 3200 K for 4.5 ps, cooled it to 1400 K in 9 ps and then to 100 K, and relaxed it. r²SCAN at 500 eV (PAW, Γ point, dipole correction) then relaxed it for up to 12 steps, towards 0.12 eV/Å. Atoms tagged 0 stayed where the potentials put them, and those tagged 2 moved as one body. The undoped stacks' and crystalline oxides' values were calculated beforehand in the DFT code, with the same PAW files. A threshold shift is the vacuum step of a blank, which is the same stack with a layer of HfO₂, less this stack's.", "check_against_measurements": "This method missed its check: for six elements, differences between mean shifts were 0.32 V off, where 0.25 was allowed and predicting no change gives 0.44. That supports a large change's direction, and not its size. The other quantities are unchecked. No measured shift was compared for Ce. No measured shift was compared for W.", "limits": "There is no silicon channel, gate metal or fixed charge, and the layer was put at the interface by hand. The potentials have no explicit long-range electrostatics. PET-MAD's energies favour large dipoles more than r²SCAN's do, so it probably exaggerates differences between layers. The slab's free faces can set its gap. The melt's height is fixed by an assumed volume for each oxide, which the added thickness mostly repeats.", "note": "This is one small glass. Its step scatters from glass to glass by 0.6 to 1.2 V, depending on the layer, so only the mean of many is a prediction. A state's shares are as the DFT code divides it among the atoms, and another division would give other shares.", "zero_of_the_shifts": "The blank only adds HfO₂ to HfO₂, which should shift nothing, yet its vacuum step lies 0.26 ± 0.05 V from that of the stack with no layer, for an unknown cause. So the zero of these shifts is unsure by about that much, and those from the blank were mostly more negative than the measured ones.", "threshold_shift_of_all_cells_V": {"mean": -0.38, "standard_error": 0.066, "cells": 123, "mean_from_the_stack_with_no_layer": -0.108}, "r2SCAN": {"vacuum_step_hafnia_less_silica_eV": -1.152, "slab_gap_eV": 1.602, "highest_filled_state_shares": {"O": 0.94, "Si": 0.0, "Hf": 0.05, "Ce": 0.0, "W": 0.01}, "lowest_empty_state_shares": {"O": 0.04, "Si": 0.0, "Hf": 0.0, "Ce": 0.96, "W": 0.0}, "threshold_shift_V": -0.114, "largest_force_left_eV_per_angstrom": 0.094, "dopants": {"Ce": {"effective_coordination_number": 4.51, "oxygen_bond_angstrom": 2.197, "share_of_its_oxygens_on_Si": 0.2, "share_of_its_oxygens_on_Hf": 0.6}, "W": {"effective_coordination_number": 4.62, "oxygen_bond_angstrom": 1.845, "share_of_its_oxygens_on_Si": 0.18, "share_of_its_oxygens_on_Hf": 0.57}}, "Si_O_Si_bridges": 42, "oxygens_on_one_Si": 12, "O_O_bonds": 0}, "structure_from_the_learned_potentials": {"cell_angstrom": [10.5, 10.5, 30.0], "elements": "O O Si O O O O O O Si Si O Si Si Si O O O Si O O O Si O O O Si Si O O Si O O O Si O Si O O Si O O O O O Si O Si O Si Si O O Si Si Si O O O O O Si O O O O Si Si O O O O Hf O O Hf Hf O O Hf O O O Hf O O O O O O O O O Hf O O O Hf Hf O O Hf O Hf O O Hf O Hf O Hf O O O Hf O Hf Hf O O O O O Hf Hf O Hf Hf Hf Hf O O O O O O Hf O O O O Hf O O O O O Ce O O O O O W O O O W Ce W O O O O O O W O O W O O O W", "tags": "011110111000001011111011111000010110111000100010011000110110111011010101211221211111222112112222112221111222212121111222221121121111112211222222111111111111111111111111111111", "positions_angstrom": [[4.499, 5.243, 7.834], [1.778, 2.161, 9.407], [2.706, 9.218, 10.736], [0.685, 0.186, 16.672], [9.363, 6.014, 16.162], [5.368, 9.921, 7.664], [5.971, 1.624, 15.348], [8.29, 0.904, 13.876], [0.166, 6.35, 9.15], [0.792, 3.009, 8.485], [7.914, 2.068, 6.21], [8.447, 5.785, 8.344], [2.76, 0.124, 5.47], [0.438, 2.083, 5.7], [9.53, 5.216, 9.417], [2.792, 8.955, 5.057], [9.297, 6.398, 13.355], [6.276, 1.343, 12.227], [9.754, 6.576, 11.814], [3.288, 8.136, 11.799], [5.887, 10.002, 13.942], [0.823, 3.657, 5.315], [9.382, 9.444, 12.083], [6.139, 1.29, 9.629], [7.549, 5.614, 18.654], [8.016, 3.661, 17.039], [6.227, 4.91, 14.48], [3.788, 9.513, 7.858], [1.086, 4.467, 7.766], [6.609, 2.054, 5.205], [2.963, 7.455, 5.888], [3.632, 9.656, 9.483], [4.731, 3.863, 5.58], [5.898, 3.597, 11.178], [3.912, 5.39, 9.349], [4.02, 1.155, 5.052], [1.333, 6.956, 10.055], [9.432, 8.062, 11.24], [0.972, 0.793, 13.93], [8.201, 5.135, 6.887], [9.337, 1.757, 5.457], [6.716, 5.608, 6.318], [0.89, 6.474, 11.577], [8.079, 3.522, 6.915], [2.84, 0.066, 7.089], [6.01, 0.874, 8.08], [5.07, 5.862, 10.408], [5.057, 2.26, 5.738], [9.622, 5.495, 6.117], [7.009, 4.951, 17.271], [5.594, 2.018, 10.971], [3.342, 8.028, 7.365], [1.396, 0.926, 5.01], [5.08, 5.308, 6.305], [2.684, 2.667, 10.642], [5.271, 4.98, 11.751], [7.493, 1.018, 7.401], [3.244, 4.037, 9.961], [10.213, 0.29, 11.638], [1.676, 6.366, 5.904], [2.736, 6.463, 9.469], [1.096, 0.909, 12.321], [9.982, 3.625, 9.315], [4.261, 6.503, 5.507], [3.992, 1.812, 10.992], [9.007, 5.44, 10.937], [0.707, 5.04, 6.254], [7.036, 0.223, 13.075], [0.707, 1.94, 7.282], [1.381, 8.568, 10.03], [5.08, 1.998, 7.351], [2.243, 10.404, 11.744], [9.096, 4.648, 23.451], [5.86, 10.222, 21.377], [8.769, 7.356, 20.733], [3.845, 2.061, 24.556], [7.345, 2.062, 24.558], [7.029, 3.216, 19.741], [5.594, 6.01, 24.932], [0.077, 6.343, 20.719], [8.242, 0.541, 16.361], [5.582, 4.87, 21.361], [9.055, 4.879, 21.254], [7.277, 5.855, 20.723], [0.341, 8.784, 23.175], [9.097, 3.206, 24.98], [3.844, 8.783, 23.172], [2.121, 4.938, 21.276], [9.026, 9.268, 17.767], [3.848, 6.062, 22.973], [0.373, 4.827, 19.386], [7.615, 0.39, 19.489], [7.339, 8.782, 23.174], [9.089, 9.896, 23.458], [7.342, 6.064, 22.973], [9.09, 0.762, 24.931], [7.37, 3.823, 14.229], [7.974, 2.38, 15.412], [5.592, 9.9, 23.461], [7.349, 3.533, 23.165], [2.094, 3.203, 24.974], [0.182, 0.818, 20.828], [0.332, 8.335, 15.832], [1.498, 2.1, 16.037], [1.55, 5.963, 14.002], [0.345, 6.064, 22.972], [5.597, 4.65, 23.45], [5.593, 0.765, 24.937], [0.341, 7.307, 24.561], [1.738, 3.31, 17.493], [3.843, 7.308, 24.561], [5.242, 2.228, 20.848], [9.088, 8.452, 24.986], [3.844, 4.409, 19.472], [7.034, 10.178, 17.72], [9.997, 2.19, 15.458], [7.322, 8.901, 20.58], [0.343, 2.06, 24.555], [2.092, 6.008, 24.928], [3.847, 3.532, 23.163], [2.093, 0.761, 24.928], [0.34, 0.813, 22.972], [9.069, 10.032, 21.384], [7.192, 1.497, 21.049], [7.339, 7.307, 24.562], [3.376, 1.282, 15.91], [9.881, 0.042, 15.124], [2.092, 9.895, 23.456], [3.638, 0.949, 20.883], [3.907, 5.892, 20.872], [2.142, 10.023, 21.318], [5.583, 4.212, 17.688], [1.952, 2.077, 21.026], [2.269, 8.606, 17.838], [3.85, 0.813, 22.974], [2.092, 8.451, 24.984], [1.982, 3.481, 19.486], [1.71, 7.56, 20.788], [7.34, 0.813, 22.975], [0.345, 3.533, 23.161], [5.59, 8.454, 24.99], [2.096, 4.647, 23.45], [9.093, 6.01, 24.93], [5.595, 3.208, 24.976], [5.259, 9.762, 16.714], [3.723, 4.715, 12.397], [1.622, 2.418, 11.883], [2.413, 8.079, 13.762], [0.09, 7.358, 18.684], [5.852, 1.543, 18.061], [0.248, 2.07, 19.181], [8.096, 8.309, 15.321], [6.783, 8.556, 18.752], [9.448, 7.276, 15.014], [3.921, 9.987, 19.528], [3.846, 7.358, 19.502], [3.554, 2.03, 19.035], [2.648, 8.71, 19.597], [9.191, 3.475, 19.157], [3.094, 4.964, 14.122], [6.041, 7.37, 20.99], [0.742, 9.872, 19.33], [9.106, 2.164, 21.06], [2.211, 3.529, 14.743], [6.071, 5.648, 12.995], [10.03, 9.047, 13.559], [4.763, 0.255, 15.344], [7.786, 9.694, 12.085], [4.759, 4.267, 14.804], [0.231, 8.896, 17.815], [3.448, 9.638, 14.522], [3.791, 6.618, 14.643], [6.656, 5.716, 15.864], [5.222, 2.923, 18.962]]}, "structure_after_r2SCAN": {"cell_angstrom": [10.5, 10.5, 30.0], "elements": "O O Si O O O O O O Si Si O Si Si Si O O O Si O O O Si O O O Si Si O O Si O O O Si O Si O O Si O O O O O Si O Si O Si Si O O Si Si Si O O O O O Si O O O O Si Si O O O O Hf O O Hf Hf O O Hf O O O Hf O O O O O O O O O Hf O O O Hf Hf O O Hf O Hf O O Hf O Hf O Hf O O O Hf O Hf Hf O O O O O Hf Hf O Hf Hf Hf Hf O O O O O O Hf O O O O Hf O O O O O Ce O O O O O W O O O W Ce W O O O O O O W O O W O O O W", "tags": "011110111000001011111011111000010110111000100010011000110110111011010101211221211111222112112222112221111222212121111222221121121111112211222222111111111111111111111111111111", "positions_angstrom": [[4.499, 5.243, 7.834], [1.846, 2.226, 9.396], [2.848, 9.14, 10.78], [1.132, 0.242, 16.685], [9.948, 5.849, 16.154], [5.368, 9.921, 7.664], [6.336, 1.853, 15.413], [8.622, 1.066, 13.832], [0.201, 6.374, 9.133], [0.792, 3.009, 8.485], [7.914, 2.068, 6.21], [8.447, 5.785, 8.344], [2.76, 0.124, 5.47], [0.438, 2.083, 5.7], [9.551, 5.246, 9.416], [2.792, 8.955, 5.057], [9.547, 6.33, 13.424], [6.441, 1.303, 12.21], [9.909, 6.488, 11.864], [3.51, 8.105, 11.836], [6.345, 10.131, 14.138], [0.823, 3.657, 5.315], [9.632, 9.405, 12.196], [6.193, 1.324, 9.619], [8.028, 5.622, 18.704], [8.392, 3.668, 17.082], [6.517, 5.007, 14.51], [3.788, 9.513, 7.858], [1.086, 4.467, 7.766], [6.609, 2.054, 5.205], [2.963, 7.455, 5.888], [3.658, 9.647, 9.481], [4.731, 3.863, 5.58], [5.968, 3.601, 11.284], [4.015, 5.389, 9.381], [4.02, 1.155, 5.052], [1.407, 6.878, 10.065], [9.669, 8.017, 11.378], [1.281, 0.772, 13.973], [8.201, 5.135, 6.887], [9.337, 1.757, 5.457], [6.716, 5.608, 6.318], [1.0, 6.237, 11.522], [8.079, 3.522, 6.915], [2.84, 0.066, 7.089], [6.01, 0.874, 8.08], [5.21, 5.859, 10.403], [5.057, 2.26, 5.738], [9.622, 5.495, 6.117], [7.42, 4.981, 17.332], [5.701, 2.021, 11.0], [3.342, 8.028, 7.365], [1.396, 0.926, 5.01], [5.08, 5.308, 6.305], [2.792, 2.662, 10.632], [5.431, 5.048, 11.796], [7.493, 1.018, 7.401], [3.371, 4.053, 10.048], [10.456, 0.233, 11.701], [1.676, 6.366, 5.904], [2.822, 6.444, 9.467], [1.32, 0.873, 12.364], [9.996, 3.64, 9.323], [4.261, 6.503, 5.507], [4.098, 1.798, 10.997], [9.04, 5.474, 10.945], [0.707, 5.04, 6.254], [7.359, 0.331, 13.098], [0.707, 1.94, 7.282], [1.49, 8.488, 10.165], [5.08, 1.998, 7.351], [2.456, 10.326, 11.832], [9.524, 4.536, 23.529], [6.277, 10.154, 21.434], [9.191, 7.268, 20.827], [4.272, 1.949, 24.634], [7.772, 1.95, 24.636], [7.462, 3.31, 19.922], [6.021, 5.898, 25.009], [0.483, 6.27, 20.833], [8.553, 0.616, 16.333], [5.952, 4.828, 21.434], [9.487, 4.791, 21.336], [7.699, 5.743, 20.799], [0.768, 8.672, 23.253], [9.525, 3.094, 25.058], [4.272, 8.672, 23.25], [2.539, 4.814, 21.381], [9.484, 9.4, 17.766], [4.276, 5.95, 23.051], [0.779, 4.788, 19.484], [8.055, 0.436, 19.562], [7.766, 8.67, 23.251], [9.517, 9.784, 23.536], [7.77, 5.952, 23.051], [9.518, 0.65, 25.009], [7.654, 3.92, 14.226], [8.358, 2.49, 15.368], [6.02, 9.788, 23.539], [7.777, 3.422, 23.243], [2.521, 3.091, 25.052], [0.576, 0.756, 20.9], [0.746, 8.334, 15.92], [1.869, 2.199, 16.106], [1.799, 6.293, 14.059], [0.772, 5.952, 23.049], [6.025, 4.538, 23.528], [6.021, 0.653, 25.015], [0.769, 7.195, 24.639], [2.1, 3.304, 17.627], [4.271, 7.196, 24.639], [5.68, 2.19, 20.967], [9.516, 8.34, 25.063], [4.212, 4.454, 19.521], [7.473, 10.234, 17.801], [10.375, 2.242, 15.516], [7.751, 8.828, 20.63], [0.77, 1.948, 24.633], [2.52, 5.896, 25.005], [4.274, 3.42, 23.241], [2.52, 0.649, 25.006], [0.768, 0.701, 23.05], [9.489, 9.949, 21.453], [7.624, 1.47, 21.164], [7.767, 7.196, 24.64], [3.763, 1.481, 15.943], [10.244, 0.094, 15.247], [2.52, 9.783, 23.534], [4.1, 0.874, 20.952], [4.278, 5.878, 20.95], [2.656, 9.87, 21.384], [6.004, 4.291, 17.834], [2.366, 1.948, 21.102], [2.656, 8.492, 17.939], [4.278, 0.701, 23.052], [2.52, 8.339, 25.062], [2.393, 3.425, 19.617], [2.176, 7.404, 20.808], [7.768, 0.702, 23.052], [0.772, 3.421, 23.239], [6.017, 8.343, 25.068], [2.524, 4.535, 23.528], [9.521, 5.898, 25.007], [6.023, 3.096, 25.054], [5.641, 9.97, 16.834], [3.888, 4.921, 12.494], [1.772, 2.379, 11.893], [2.766, 8.383, 13.862], [0.393, 7.349, 18.724], [6.323, 1.667, 18.18], [0.638, 2.022, 19.263], [8.533, 8.087, 15.521], [7.261, 8.577, 18.777], [9.926, 7.178, 15.074], [4.3, 10.02, 19.489], [4.372, 7.415, 19.639], [4.007, 2.063, 19.166], [3.098, 8.68, 19.684], [9.608, 3.433, 19.186], [3.326, 5.218, 14.229], [6.517, 7.302, 21.046], [1.166, 9.826, 19.408], [9.542, 2.106, 21.153], [2.423, 3.813, 14.883], [6.313, 5.713, 12.998], [10.279, 9.059, 13.684], [5.187, 0.459, 15.445], [8.052, 9.72, 12.165], [5.004, 4.475, 14.842], [0.652, 8.86, 17.871], [3.894, 9.902, 14.502], [4.05, 6.845, 14.778], [7.03, 5.734, 15.926], [5.655, 2.995, 19.112]]}, "run_times": ["melt and quench of 2 cells with the learned potential PET-MAD, 64 runs (174 atoms): 2,205 to 5,605 s each on 4 vCPUs (AMD EPYC, Intel Xeon).", "r²SCAN relaxation, 128 runs (174 atoms): 479 to 16,549 s each on 16 vCPUs (AMD EPYC, Intel Xeon).", "HSE06 single point, 4 runs (174 atoms): 662 to 1,140 s each on 16 vCPUs (AMD EPYC, Intel Xeon)."]}